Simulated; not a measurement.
{"series": "a molecule that takes the H off one passivated site (at H121, a dangling bond on Si, backed by three Si (a centre of the Pb family)) in a stack of SiO₂ on strained Si₀.₇₅Ge₀.₂₅(110), by the molecule", "what_changes": "the molecule", "about": "These values are gathered from the members' own records, and the series may have further members that aren't given here. A pair of members is compared in the methods that have both. The methods disagree on it if two put it in opposite orders, each by more than any stated margin, and it's otherwise too close to tell if one is within that margin. Signs are counted likewise. A percentage is null where the mean size is within the margin. Agreement between methods doesn't show that they're right.", "quantities": [{"quantity": "the barrier from the start, in eV", "methods_and_checks": [{"for": ["HF"], "about": "Plane-wave PAW DFT, with waves that fade out about a cutoff of 510 eV and end at 561, the one k-point (¼, ¼, ¼) and 0.01 eV of Gaussian smearing. A learned potential proposed each route, and r²SCAN and HSE06 each relaxed its ends and its elastic band, unless a member's note says otherwise. The other hybrids are single points on HSE06's path, and the other functionals on r²SCAN's. Each member has its own lowest route, so the partner atoms can differ, as well as what the series changes. A route has a start and an end. Each is this route's own local minimum, with the reactants or the products side by side, and their lowest form can lie well under it. A site alone was relaxed once from the clean stack's structure, with no search for lower forms. Against 10 measured activation energies of H₂'s reaction with dangling bonds and of the H's loss, with zero-point terms, HSE06 was 0.35 eV off on average (16% of their size). That missed our marks, but beat predicting no change between like cases. The others' mean misses were: HISS 0.36 eV (17%), r²SCAN 0.39 eV (18%). At the Si and Ge of a channel, its barriers counted from H₂ in the gas were on average 0.33 eV too low (21%), and its energies to free an H atom 0.48 eV too high (18%). Some of the measured barriers count from H₂ dissolved in the oxide, which could move that first error by 0.1 eV (6%) either way. Those are all in Si, SiGe, SiC or SiO₂, and no other material's, passivant's or step's energy was checked."}, {"for": ["H₂", "H₂O"], "about": "Plane-wave PAW DFT, with waves that fade out about a cutoff of 510 eV and end at 561, the one k-point (¼, ¼, ¼) and 0.01 eV of Gaussian smearing. A learned potential proposed each route, and r²SCAN and HSE06 each relaxed its ends and its elastic band, unless a member's note says otherwise. The other hybrids are single points on HSE06's path, and the other functionals on r²SCAN's. Each member has its own lowest route, so the partner atoms can differ, as well as what the series changes. A route has a start and an end. Each is this route's own local minimum, with the reactants or the products side by side, and their lowest form can lie well under it. Against 10 measured activation energies of H₂'s reaction with dangling bonds and of the H's loss, with zero-point terms, HSE06 was 0.35 eV off on average (16% of their size). That missed our marks, but beat predicting no change between like cases. The others' mean misses were: HISS 0.36 eV (17%), r²SCAN 0.39 eV (18%). At the Si and Ge of a channel, its barriers counted from H₂ in the gas were on average 0.33 eV too low (21%), and its energies to free an H atom 0.48 eV too high (18%). Some of the measured barriers count from H₂ dissolved in the oxide, which could move that first error by 0.1 eV (6%) either way. Those are all in Si, SiGe, SiC or SiO₂, and no other material's, passivant's or step's energy was checked."}], "members": [{"member": "HF", "HSE06": 1.7, "HISS": 1.83, "r²SCAN": 1.62, "r²SCAN+rVV10": 1.63, "RPBE": 1.57}, {"member": "H₂", "HSE06": 2.63, "HISS": 2.82, "r²SCAN": 2.61, "r²SCAN+rVV10": 2.61, "RPBE": 2.54}, {"member": "H₂O", "HSE06": 1.54, "HISS": 1.69, "r²SCAN": 1.52, "r²SCAN+rVV10": 1.52, "RPBE": 1.49}], "agreement": {"margin": 0.05, "all methods": {"on_each_member's_sign": {"agree": 3, "disagree": 0}, "on_each_pair's_order": {"agree": 3, "disagree": 0}}, "HISS against HSE06": {"on_each_member's_sign": {"agree": 3, "disagree": 0}, "on_each_pair's_order": {"agree": 3, "disagree": 0}, "mean_difference": 0.157, "mean_absolute_difference_as_percent_of_the_mean_size": 8.0, "mean_absolute_difference_in_changes_between_members_as_percent_of_their_mean_size": 5.5}, "r²SCAN against HSE06": {"on_each_member's_sign": {"agree": 3, "disagree": 0}, "on_each_pair's_order": {"agree": 3, "disagree": 0}, "mean_difference": -0.04, "mean_absolute_difference_as_percent_of_the_mean_size": 2.0, "mean_absolute_difference_in_changes_between_members_as_percent_of_their_mean_size": 5.5}, "r²SCAN+rVV10 against HSE06": {"on_each_member's_sign": {"agree": 3, "disagree": 0}, "on_each_pair's_order": {"agree": 3, "disagree": 0}, "mean_difference": -0.0367, "mean_absolute_difference_as_percent_of_the_mean_size": 1.9, "mean_absolute_difference_in_changes_between_members_as_percent_of_their_mean_size": 4.6}, "RPBE against HSE06": {"on_each_member's_sign": {"agree": 3, "disagree": 0}, "on_each_pair's_order": {"agree": 3, "disagree": 0}, "mean_difference": -0.09, "mean_absolute_difference_as_percent_of_the_mean_size": 4.6, "mean_absolute_difference_in_changes_between_members_as_percent_of_their_mean_size": 7.3}}}, {"quantity": "the reverse barrier, in eV", "methods_and_checks": [{"for": ["HF"], "about": "Plane-wave PAW DFT, with waves that fade out about a cutoff of 510 eV and end at 561, the one k-point (¼, ¼, ¼) and 0.01 eV of Gaussian smearing. A learned potential proposed each route, and r²SCAN and HSE06 each relaxed its ends and its elastic band, unless a member's note says otherwise. The other hybrids are single points on HSE06's path, and the other functionals on r²SCAN's. Each member has its own lowest route, so the partner atoms can differ, as well as what the series changes. A route has a start and an end. Each is this route's own local minimum, with the reactants or the products side by side, and their lowest form can lie well under it. A site alone was relaxed once from the clean stack's structure, with no search for lower forms. Against 10 measured activation energies of H₂'s reaction with dangling bonds and of the H's loss, with zero-point terms, HSE06 was 0.35 eV off on average (16% of their size). That missed our marks, but beat predicting no change between like cases. The others' mean misses were: HISS 0.36 eV (17%), r²SCAN 0.39 eV (18%). At the Si and Ge of a channel, its barriers counted from H₂ in the gas were on average 0.33 eV too low (21%), and its energies to free an H atom 0.48 eV too high (18%). Some of the measured barriers count from H₂ dissolved in the oxide, which could move that first error by 0.1 eV (6%) either way. Those are all in Si, SiGe, SiC or SiO₂, and no other material's, passivant's or step's energy was checked."}, {"for": ["H₂", "H₂O"], "about": "Plane-wave PAW DFT, with waves that fade out about a cutoff of 510 eV and end at 561, the one k-point (¼, ¼, ¼) and 0.01 eV of Gaussian smearing. A learned potential proposed each route, and r²SCAN and HSE06 each relaxed its ends and its elastic band, unless a member's note says otherwise. The other hybrids are single points on HSE06's path, and the other functionals on r²SCAN's. Each member has its own lowest route, so the partner atoms can differ, as well as what the series changes. A route has a start and an end. Each is this route's own local minimum, with the reactants or the products side by side, and their lowest form can lie well under it. Against 10 measured activation energies of H₂'s reaction with dangling bonds and of the H's loss, with zero-point terms, HSE06 was 0.35 eV off on average (16% of their size). That missed our marks, but beat predicting no change between like cases. The others' mean misses were: HISS 0.36 eV (17%), r²SCAN 0.39 eV (18%). At the Si and Ge of a channel, its barriers counted from H₂ in the gas were on average 0.33 eV too low (21%), and its energies to free an H atom 0.48 eV too high (18%). Some of the measured barriers count from H₂ dissolved in the oxide, which could move that first error by 0.1 eV (6%) either way. Those are all in Si, SiGe, SiC or SiO₂, and no other material's, passivant's or step's energy was checked."}], "members": [{"member": "HF", "HSE06": 2.26, "HISS": 2.43, "r²SCAN": 2.16, "r²SCAN+rVV10": 2.15, "RPBE": 2.04}, {"member": "H₂", "HSE06": 2.62, "HISS": 2.81, "r²SCAN": 2.59, "r²SCAN+rVV10": 2.59, "RPBE": 2.49}, {"member": "H₂O", "HSE06": 1.85, "HISS": 2.03, "r²SCAN": 1.89, "r²SCAN+rVV10": 1.88, "RPBE": 1.83}], "agreement": {"margin": 0.05, "all methods": {"on_each_member's_sign": {"agree": 3, "disagree": 0}, "on_each_pair's_order": {"agree": 3, "disagree": 0}}, "HISS against HSE06": {"on_each_member's_sign": {"agree": 3, "disagree": 0}, "on_each_pair's_order": {"agree": 3, "disagree": 0}, "mean_difference": 0.18, "mean_absolute_difference_as_percent_of_the_mean_size": 8.0, "mean_absolute_difference_in_changes_between_members_as_percent_of_their_mean_size": 2.6}, "r²SCAN against HSE06": {"on_each_member's_sign": {"agree": 3, "disagree": 0}, "on_each_pair's_order": {"agree": 3, "disagree": 0}, "mean_difference": -0.03, "mean_absolute_difference_as_percent_of_the_mean_size": 2.5, "mean_absolute_difference_in_changes_between_members_as_percent_of_their_mean_size": 18.2}, "r²SCAN+rVV10 against HSE06": {"on_each_member's_sign": {"agree": 3, "disagree": 0}, "on_each_pair's_order": {"agree": 3, "disagree": 0}, "mean_difference": -0.0367, "mean_absolute_difference_as_percent_of_the_mean_size": 2.5, "mean_absolute_difference_in_changes_between_members_as_percent_of_their_mean_size": 18.2}, "RPBE against HSE06": {"on_each_member's_sign": {"agree": 3, "disagree": 0}, "on_each_pair's_order": {"agree": 3, "disagree": 0}, "mean_difference": -0.123, "mean_absolute_difference_as_percent_of_the_mean_size": 5.5, "mean_absolute_difference_in_changes_between_members_as_percent_of_their_mean_size": 26.0}}}, {"quantity": "the reaction energy, in eV", "methods_and_checks": [{"for": ["HF"], "about": "Plane-wave PAW DFT, with waves that fade out about a cutoff of 510 eV and end at 561, the one k-point (¼, ¼, ¼) and 0.01 eV of Gaussian smearing. A learned potential proposed each route, and r²SCAN and HSE06 each relaxed its ends and its elastic band, unless a member's note says otherwise. The other hybrids are single points on HSE06's path, and the other functionals on r²SCAN's. Each member has its own lowest route, so the partner atoms can differ, as well as what the series changes. A route has a start and an end. Each is this route's own local minimum, with the reactants or the products side by side, and their lowest form can lie well under it. A site alone was relaxed once from the clean stack's structure, with no search for lower forms. Against 10 measured activation energies of H₂'s reaction with dangling bonds and of the H's loss, with zero-point terms, HSE06 was 0.35 eV off on average (16% of their size). That missed our marks, but beat predicting no change between like cases. The others' mean misses were: HISS 0.36 eV (17%), r²SCAN 0.39 eV (18%). At the Si and Ge of a channel, its barriers counted from H₂ in the gas were on average 0.33 eV too low (21%), and its energies to free an H atom 0.48 eV too high (18%). Some of the measured barriers count from H₂ dissolved in the oxide, which could move that first error by 0.1 eV (6%) either way. Those are all in Si, SiGe, SiC or SiO₂, and no other material's, passivant's or step's energy was checked."}, {"for": ["H₂", "H₂O"], "about": "Plane-wave PAW DFT, with waves that fade out about a cutoff of 510 eV and end at 561, the one k-point (¼, ¼, ¼) and 0.01 eV of Gaussian smearing. A learned potential proposed each route, and r²SCAN and HSE06 each relaxed its ends and its elastic band, unless a member's note says otherwise. The other hybrids are single points on HSE06's path, and the other functionals on r²SCAN's. Each member has its own lowest route, so the partner atoms can differ, as well as what the series changes. A route has a start and an end. Each is this route's own local minimum, with the reactants or the products side by side, and their lowest form can lie well under it. Against 10 measured activation energies of H₂'s reaction with dangling bonds and of the H's loss, with zero-point terms, HSE06 was 0.35 eV off on average (16% of their size). That missed our marks, but beat predicting no change between like cases. The others' mean misses were: HISS 0.36 eV (17%), r²SCAN 0.39 eV (18%). At the Si and Ge of a channel, its barriers counted from H₂ in the gas were on average 0.33 eV too low (21%), and its energies to free an H atom 0.48 eV too high (18%). Some of the measured barriers count from H₂ dissolved in the oxide, which could move that first error by 0.1 eV (6%) either way. Those are all in Si, SiGe, SiC or SiO₂, and no other material's, passivant's or step's energy was checked."}], "members": [{"member": "HF", "HSE06": -0.56, "HISS": -0.6, "r²SCAN": -0.54, "r²SCAN+rVV10": -0.52, "RPBE": -0.47}, {"member": "H₂", "HSE06": 0.01, "HISS": 0.01, "r²SCAN": 0.02, "r²SCAN+rVV10": 0.02, "RPBE": 0.04}, {"member": "H₂O", "HSE06": -0.31, "HISS": -0.34, "r²SCAN": -0.37, "r²SCAN+rVV10": -0.36, "RPBE": -0.35}], "agreement": {"margin": 0.05, "all methods": {"on_each_member's_sign": {"agree": 2, "disagree": 0, "too_close_to_tell": 1}, "on_each_pair's_order": {"agree": 3, "disagree": 0}}, "HISS against HSE06": {"on_each_member's_sign": {"agree": 2, "disagree": 0, "too_close_to_tell": 1}, "on_each_pair's_order": {"agree": 3, "disagree": 0}, "mean_difference": -0.0233, "mean_absolute_difference_as_percent_of_the_mean_size": 8.0, "mean_absolute_difference_in_changes_between_members_as_percent_of_their_mean_size": 7.0}, "r²SCAN against HSE06": {"on_each_member's_sign": {"agree": 2, "disagree": 0, "too_close_to_tell": 1}, "on_each_pair's_order": {"agree": 3, "disagree": 0}, "mean_difference": -0.01, "mean_absolute_difference_as_percent_of_the_mean_size": 10.2, "mean_absolute_difference_in_changes_between_members_as_percent_of_their_mean_size": 14.0}, "r²SCAN+rVV10 against HSE06": {"on_each_member's_sign": {"agree": 2, "disagree": 0, "too_close_to_tell": 1}, "on_each_pair's_order": {"agree": 3, "disagree": 0}, "mean_difference": 0.0, "mean_absolute_difference_as_percent_of_the_mean_size": 11.4, "mean_absolute_difference_in_changes_between_members_as_percent_of_their_mean_size": 15.8}, "RPBE against HSE06": {"on_each_member's_sign": {"agree": 2, "disagree": 0, "too_close_to_tell": 1}, "on_each_pair's_order": {"agree": 3, "disagree": 0}, "mean_difference": 0.0267, "mean_absolute_difference_as_percent_of_the_mean_size": 18.2, "mean_absolute_difference_in_changes_between_members_as_percent_of_their_mean_size": 22.8}}}, {"quantity": "the top's height over the separated reactants, with the site neutral, any molecule in the gas and any carrier at the band edge of Si₀.₇₅Ge₀.₂₅, in eV", "methods_and_checks": [{"for": ["HF"], "about": "Plane-wave PAW DFT, with waves that fade out about a cutoff of 510 eV and end at 561, the one k-point (¼, ¼, ¼) and 0.01 eV of Gaussian smearing. A learned potential proposed each route, and r²SCAN and HSE06 each relaxed its ends and its elastic band, unless a member's note says otherwise. The other hybrids are single points on HSE06's path, and the other functionals on r²SCAN's. Each member has its own lowest route, so the partner atoms can differ, as well as what the series changes. A route has a start and an end. Each is this route's own local minimum, with the reactants or the products side by side, and their lowest form can lie well under it. A site alone was relaxed once from the clean stack's structure, with no search for lower forms. Against 10 measured activation energies of H₂'s reaction with dangling bonds and of the H's loss, with zero-point terms, HSE06 was 0.35 eV off on average (16% of their size). That missed our marks, but beat predicting no change between like cases. The others' mean misses were: HISS 0.36 eV (17%), r²SCAN 0.39 eV (18%). At the Si and Ge of a channel, its barriers counted from H₂ in the gas were on average 0.33 eV too low (21%), and its energies to free an H atom 0.48 eV too high (18%). Some of the measured barriers count from H₂ dissolved in the oxide, which could move that first error by 0.1 eV (6%) either way. Those are all in Si, SiGe, SiC or SiO₂, and no other material's, passivant's or step's energy was checked."}, {"for": ["H₂", "H₂O"], "about": "Plane-wave PAW DFT, with waves that fade out about a cutoff of 510 eV and end at 561, the one k-point (¼, ¼, ¼) and 0.01 eV of Gaussian smearing. A learned potential proposed each route, and r²SCAN and HSE06 each relaxed its ends and its elastic band, unless a member's note says otherwise. The other hybrids are single points on HSE06's path, and the other functionals on r²SCAN's. Each member has its own lowest route, so the partner atoms can differ, as well as what the series changes. A route has a start and an end. Each is this route's own local minimum, with the reactants or the products side by side, and their lowest form can lie well under it. Against 10 measured activation energies of H₂'s reaction with dangling bonds and of the H's loss, with zero-point terms, HSE06 was 0.35 eV off on average (16% of their size). That missed our marks, but beat predicting no change between like cases. The others' mean misses were: HISS 0.36 eV (17%), r²SCAN 0.39 eV (18%). At the Si and Ge of a channel, its barriers counted from H₂ in the gas were on average 0.33 eV too low (21%), and its energies to free an H atom 0.48 eV too high (18%). Some of the measured barriers count from H₂ dissolved in the oxide, which could move that first error by 0.1 eV (6%) either way. Those are all in Si, SiGe, SiC or SiO₂, and no other material's, passivant's or step's energy was checked."}], "members": [{"member": "HF", "HSE06": 1.61, "HISS": 1.71, "r²SCAN": 1.33, "r²SCAN+rVV10": 1.17, "RPBE": 1.75}, {"member": "H₂", "HSE06": 2.74, "HISS": 2.9, "r²SCAN": 2.63, "r²SCAN+rVV10": 2.53, "RPBE": 2.83}, {"member": "H₂O", "HSE06": 1.58, "HISS": 1.7, "r²SCAN": 1.3, "r²SCAN+rVV10": 1.09, "RPBE": 1.88}], "agreement": {"margin": 0.05, "all methods": {"on_each_member's_sign": {"agree": 3, "disagree": 0}, "on_each_pair's_order": {"agree": 2, "disagree": 1}}, "HISS against HSE06": {"on_each_member's_sign": {"agree": 3, "disagree": 0}, "on_each_pair's_order": {"agree": 2, "disagree": 0, "too_close_to_tell": 1}, "mean_difference": 0.127, "mean_absolute_difference_as_percent_of_the_mean_size": 6.4, "mean_absolute_difference_in_changes_between_members_as_percent_of_their_mean_size": 5.2}, "r²SCAN against HSE06": {"on_each_member's_sign": {"agree": 3, "disagree": 0}, "on_each_pair's_order": {"agree": 2, "disagree": 0, "too_close_to_tell": 1}, "mean_difference": -0.223, "mean_absolute_difference_as_percent_of_the_mean_size": 11.3, "mean_absolute_difference_in_changes_between_members_as_percent_of_their_mean_size": 14.7}, "r²SCAN+rVV10 against HSE06": {"on_each_member's_sign": {"agree": 3, "disagree": 0}, "on_each_pair's_order": {"agree": 2, "disagree": 0, "too_close_to_tell": 1}, "mean_difference": -0.38, "mean_absolute_difference_as_percent_of_the_mean_size": 19.2, "mean_absolute_difference_in_changes_between_members_as_percent_of_their_mean_size": 24.1}, "RPBE against HSE06": {"on_each_member's_sign": {"agree": 3, "disagree": 0}, "on_each_pair's_order": {"agree": 2, "disagree": 0, "too_close_to_tell": 1}, "mean_difference": 0.177, "mean_absolute_difference_as_percent_of_the_mean_size": 8.9, "mean_absolute_difference_in_changes_between_members_as_percent_of_their_mean_size": 18.1}}}]}